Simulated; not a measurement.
{"formula": "BaI2", "space_group": "Pnma", "property": "electric field gradients and quadrupole couplings", "method": {"name": "r²SCAN+rVV10", "program": "dft", "known_error": "In our tests on 74 crystals, 83 quadrupole couplings of various elements lay typically 10% from the measured ones, and within 25% four times in five, though small ones can be far off."}, "notes": ["The gradients are for atoms at rest. Vzz is the tensor's principal value of largest size. A coupling is the size of eQVzz/h, for the isotope's tabulated quadrupole moment Q (Stone, IAEA, INDC(NDS)-0833, 2021). A site's number counts its element's sites in the structure's order.", "Spin–orbit coupling is left out, which can move the gradients at and beside I. In our tests it moved some heavy elements' by next to nothing, and Bi's in Bi₂Se₃ by over half.", "The remaining notes are on the crystal's structure and ground state.", "The gap of a halide in r²SCAN+rVV10 is typically 25 to 35% too narrow, by our tests.", "With spin–orbit coupling a gap in r²SCAN+rVV10 is usually too narrow, so it needn't be nearer the real one than the gap without."], "values": {"sites": {"Ba": {"Vzz_1e21_V_per_m2": -4.32, "asymmetry": 0.79, "isotope": "137Ba", "quadrupole_coupling_size_MHz": 24.7, "highest_NQR_line_MHz": 13.6}, "I1": {"Vzz_1e21_V_per_m2": -6.11, "asymmetry": 0.15, "Vzz_axis": "towards a neighbouring Ba", "isotope": "127I", "quadrupole_coupling_size_MHz": 102, "highest_NQR_line_MHz": 30.3}, "I2": {"Vzz_1e21_V_per_m2": 7.84, "asymmetry": 0.04, "Vzz_axis": "at 40° to its shortest bond (to Ba)", "isotope": "127I", "quadrupole_coupling_size_MHz": 130, "highest_NQR_line_MHz": 39.1}}}, "structure": {"cell": {"a": 8.886, "b": 5.272, "c": 10.692}, "sites": [["Ba", "4c", 0.2493, 0.25, 0.1213], ["I", "4c", 0.027, 0.25, 0.8316], ["I", "4c", 0.1439, 0.25, 0.431]], "relaxed_in": "r²SCAN+rVV10", "starting_structure": "a measured one from the Crystallography Open Database"}, "ground_state": {"method": "r²SCAN+rVV10", "program": "dft", "energy_above_hull_meV_per_atom": 0, "magnetic_order": "none"}, "notes_on_the_results": {"notes": ["By Löwdin's projections, I1's p orbital along the axis of Vzz holds 1.82 electrons, and the two across it 1.80 each on average; I2's p orbital along the axis of Vzz holds 1.75 electrons, and the two across it 1.80 each on average. These counts move charge from anions to cations, so they compare only between sites with like neighbours, and to about 0.03 electron. In our tests an imbalance of under 0.2 electron followed the gradient poorly."]}, "run_times": {"this_property": ["r²SCAN+rVV10 single point with electric field gradients (12 atoms, 90 k-points): 21 s on 4 vCPUs (AMD EPYC).", "r²SCAN+rVV10 single point (12 atoms, 90 k-points): 26 s on 4 vCPUs (AMD EPYC).", "Together these used 3.1 vCPU-minutes."]}}